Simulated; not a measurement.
{"formula": "Zr3Cu4Sn4", "space_group": "Immm", "property": "orbital make-up of the electronic states", "method": {"name": "r²SCAN, with Löwdin's projections of the states", "program": "our DFT code", "known_error": "In our tests on 61 crystals, our DFT code and VASP agreed within 0.05 eV on a centre and 1 point on a share nine times in ten, but another choice of orbitals often changes a share by 10 to 60% of itself, and typically moves a centre by 0.1 eV, or by 0.3 for an early metal's d and 0.7 for a metal's p."}, "notes": ["Our DFT code projects the states on free atoms' orbitals, made orthogonal by Löwdin's method, and our own script averages over energy, so counts and shares are approximate.", "A shell's centre is the mean energy of the middle 80% of its filled states, over all its element's atoms, and its marks are the means around their 10% and 90% points. Its count includes its share of the bonds, so a formally empty shell has one too.", "Energies are from the Fermi level, and states are counted down to −12 eV, or −17 for Zr 4d, Sn 5s and Sn 5p. A shell may have gaps between its marks, so its centre is a mean and needn't be a level. Weight in a distant band can pull a mark far out, and the centre too.", "Densities of states are of both spins, and are converged to about 5%, except beside narrow peaks and in dips. Those at the Fermi level are averaged over about 0.1 eV, so beside a steep edge they take in its tail.", "The rest of the states lies in shells that aren't named, such as most elements' outer s, or in no orbital, as between the atoms. Most metals' empty p shells aren't projected on, so their neighbours' counts and shares take in part of that weight.", "These states are calculated without spin–orbit coupling, which would split Sn 5p."], "values": {"filled_shells": {"Zr 4d": {"electrons_per_atom": 3.2, "centre_eV": -2.28, "lower_mark_eV": -6.2, "upper_mark_eV": -0.3}, "Cu 3d": {"electrons_per_atom": 9.7, "centre_eV": -3.8, "lower_mark_eV": -4.7, "upper_mark_eV": -2.7}, "Sn 5s": {"electrons_per_atom": 1.4, "centre_eV": -8.6, "lower_mark_eV": -10.2, "upper_mark_eV": -4.1}, "Sn 5p": {"electrons_per_atom": 3.2, "centre_eV": -3.59, "lower_mark_eV": -6.4, "upper_mark_eV": -1.4}}, "states_at_the_fermi_level_per_eV_per_atom": 0.48, "mean_states_per_eV_per_atom_in_ranges_from_the_fermi_level": {"−1.5 to 0 eV": 0.35, "−0.3 to 0 eV": 0.4, "0 to 0.3 eV": 0.5, "0 to 1.5 eV": 0.54}, "shares_at_the_fermi_level_percent": {"Zr 4d": 74, "Sn 5p": 10, "Cu 3d": 6, "Sn 5s": 1, "the rest": 9}, "states_at_the_fermi_level_per_eV_per_atom_of_its_element": {"Zr 4d": 1.31, "Cu 3d": 0.084, "Sn 5s": 0.016, "Sn 5p": 0.13}}, "structure": {"cell": {"a": 4.273, "b": 6.81, "c": 14.061}, "sites": [["Zr", "2a", 0, 0, 0], ["Zr", "4j", 0.5, 0, 0.374], ["Cu", "8l", 0, 0.3079, 0.3268], ["Sn", "4h", 0, 0.2081, 0.5], ["Sn", "4i", 0, 0, 0.2145]], "relaxed_in": "r²SCAN", "starting_structure": "a calculated one from the Open Quantum Materials Database"}, "ground_state": {"method": "r²SCAN", "program": "our DFT code", "energy_above_hull_meV_per_atom": 63, "magnetic_order": "none"}, "notes_on_the_results": {"notes": ["Within 1.5 eV of the Fermi level the density of states, per eV and atom and averaged over about 0.1 eV, is highest (0.69) at +1.40 eV. Within 1.5 eV of the Fermi level it is lowest (0.21) at −0.80 eV."]}, "run_times": {"this_property": ["Our DFT code, r²SCAN single point with density of states (11 atoms, 9×9×9 k-mesh, 16×16×16 k-mesh for the density of states): 1.7 min on 16 vCPUs (Intel Xeon)."]}}